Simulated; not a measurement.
{"formula": "MnPSe3", "space_group": "R-3", "property": "phonon spectrum", "method": {"name": "harmonic phonons by finite displacements in r²SCAN+rVV10", "program": "The DFT code for the forces and phonopy 4.13 for the interpolation, with our own scripts for the force constants and sums", "known_error": "In our tests of r²SCAN on magnetic insulators, mostly with a U, the highest optical frequency at Γ, without any longitudinal shift, was typically 1% from the measured one and at worst 35% (17 crystals), and the entropy, which lacks the spins' part, up to 22% too low (4)."}, "notes": ["The force constants are from frozen waves at 4 distinct wavevectors, on a superlattice that is at least 12 Å across.", "The LO–TO splitting is from Born charges and ε∞ found by perturbation theory with PBEsol+U, on the crystal as relaxed in PBEsol+U, with a U of 3.9 eV on Mn, so the longitudinal modes and the highest frequency are less sure than the rest.", "The sums over the modes are given whether or not the crystal survives to each temperature, and leave out anharmonicity, thermal expansion and the spins' part.", "An instability between the calculated wavevectors could be missed, as could a weak one to a uniform strain.", "The Debye temperature is that of a Debye spectrum with the same mean frequency, and can lie far from the usual one, which rests on the sound waves.", "The dispersion's lines are in the reciprocal axes of the conventional cell, and run from Γ up to the wave that doubles the primitive cell. A point with * is interpolated, which is least sure for the lowest branches, and can make a real mode imaginary. At ζ = 0 the longitudinal modes have their shift for that direction.", "Wavevectors q are in the reciprocal axes of the conventional cell.", "The remaining notes are on the crystal's structure and ground state.", "Without a U, the gap in r²SCAN+rVV10 of a compound with moments on an open d shell can be several times too narrow.", "r²SCAN+rVV10 can choose the wrong magnetic order, or give one to a crystal that really has none."], "caution": "Some of these results are doubtful; see the notes after them.", "values": {"has_imaginary_modes": false, "highest_frequency_cm-1": 485, "optical_frequencies_at_gamma_cm-1": [56, 81, 81, 105, 105, 107, 107, 113, 126, 128, 128, 146, 153, 153, 156, 158, 158, 169, 169, 205, 218, 307, 435, 435, 444, 444, 484], "frequencies_at_zone_boundary_cm-1": {"q = (0, 0, 3/2)": [23, 23, 43, 52, 76, 76, 104, 104, 109, 109, 115, 125, 131, 131, 140, 152, 152, 155, 158, 158, 168, 168, 208, 219, 309, 436, 436, 444, 444, 485], "q = (0, 1/2, 1)": [51, 54, 72, 75, 77, 83, 85, 96, 107, 112, 116, 125, 132, 133, 138, 148, 155, 157, 161, 165, 173, 174, 182, 217, 304, 449, 451, 456, 456, 485], "q = (1/2, 0, 1/2)": [51, 52, 72, 74, 77, 79, 85, 97, 108, 112, 116, 127, 131, 135, 138, 146, 154, 157, 162, 164, 175, 176, 182, 216, 304, 446, 450, 458, 460, 485]}, "dispersion_cm-1": {"(ζ, 0, 0)": {"ζ = 0": [0, 0, 0, 56, 81, 81, 105, 105, 107, 107, 113, 126, 128, 135, 146, 153, 153, 156, 158, 169, 169, 179, 205, 218, 307, 435, 444, 444, 450, 484], "ζ = 3/4*": [36, 46, 55, 65, 80, 81, 93, 98, 109, 110, 120, 123, 130, 131, 138, 148, 155, 157, 161, 165, 170, 172, 197, 218, 305, 442, 446, 450, 453, 485], "ζ = 3/2": [51, 54, 72, 75, 77, 83, 85, 96, 107, 112, 116, 125, 132, 133, 138, 148, 155, 157, 161, 165, 173, 174, 182, 217, 304, 449, 451, 456, 456, 485]}, "(ζ, ζ, 0)": {"ζ = 0": [0, 0, 0, 56, 81, 81, 105, 105, 107, 107, 113, 126, 128, 135, 146, 153, 153, 156, 158, 169, 169, 179, 205, 218, 307, 435, 444, 444, 450, 484], "ζ = 1/3*": [56, 62, 69, 72, 78, 79, 93, 94, 98, 106, 119, 120, 137, 140, 143, 148, 150, 156, 161, 162, 173, 174, 183, 216, 304, 451, 454, 455, 458, 485], "ζ = 1/2": [51, 54, 72, 75, 77, 83, 85, 96, 107, 112, 116, 125, 132, 133, 138, 148, 155, 157, 161, 165, 173, 174, 182, 217, 304, 449, 451, 456, 456, 485]}, "(0, 0, ζ)": {"ζ = 0": [0, 0, 0, 56, 81, 81, 105, 105, 107, 107, 113, 127, 128, 128, 146, 153, 153, 156, 158, 158, 169, 169, 209, 218, 310, 435, 435, 444, 444, 484], "ζ = 3/4*": [16, 16, 29, 54, 78, 78, 104, 104, 109, 109, 114, 126, 129, 129, 143, 152, 152, 156, 158, 158, 168, 168, 208, 219, 309, 436, 436, 444, 444, 485], "ζ = 3/2": [23, 23, 43, 52, 76, 76, 104, 104, 109, 109, 115, 125, 131, 131, 140, 152, 152, 155, 158, 158, 168, 168, 208, 219, 309, 436, 436, 444, 444, 485]}}, "density_of_states": {"bin_width_cm-1": 25, "percent_of_modes": [1, 4, 8, 14, 12, 15, 19, 4, 4, 0, 0, 0, 3, 0, 0, 0, 0, 6, 7, 3]}, "mean_frequency_cm-1": 185, "mean_frequency_by_element_cm-1": {"Mn": 129, "P": 378, "Se": 140}, "debye_temperature_of_the_mean_frequency_K": 356, "widest_gap_cm-1": 125, "branch_groups": [{"branches": 23, "range_cm-1": [0, 209], "kinetic_energy_percent": {"Se": 69, "Mn": 26}}, {"branches": 1, "range_cm-1": [216, 219], "kinetic_energy_percent": {"Se": 97}}, {"branches": 1, "range_cm-1": [304, 310], "kinetic_energy_percent": {"P": 57, "Se": 41}}, {"branches": 4, "range_cm-1": [435, 460], "kinetic_energy_percent": {"P": 83, "Se": 16}}, {"branches": 1, "range_cm-1": [484, 485], "kinetic_energy_percent": {"P": 96}}], "zero_point_energy_meV_per_atom": 34.5, "vibrational_free_energy_meV_per_atom": {"50 K": 34, "100 K": 29, "200 K": 9, "298 K": -22, "600 K": -159, "1000 K": -399}, "vibrational_entropy_J_per_K_mol_atoms": {"50 K": 4.5, "100 K": 12.9, "200 K": 25.7, "298 K": 34.5, "600 K": 51.1, "1000 K": 63.6}, "isochoric_heat_capacity_J_per_K_mol_atoms": {"50 K": 8.4, "100 K": 15.7, "200 K": 20.9, "298 K": 22.8, "600 K": 24.3, "1000 K": 24.7}, "isochoric_specific_heat_at_298_K_J_per_g_K": 0.353, "mean_on_site_force_constant_N_per_m": {"Mn": 62, "P": 295, "Se": 122}, "rms_displacement_along_one_axis_at_298_K_Å": {"Mn": 0.131, "P": 0.101, "Se": 0.114}, "rms_displacement_along_one_axis_at_0_K_Å": {"Mn": 0.054, "P": 0.047, "Se": 0.045}, "rms_displacement_by_axis_at_298_K_Å": {"Mn": {"c": 0.156, "perpendicular to c": 0.117}, "P": {"c": 0.12, "perpendicular to c": 0.09}, "Se": {"c": 0.131, "perpendicular to c": 0.104}}}, "measured": ["Measured: highest zone-centre phonon 506 cm⁻¹ (rhombohedral layered, paramagnetic, 90 K, Raman spectroscopy)."], "structure": {"cell": {"a": 6.354, "c": 20.072}, "sites": [["Mn", "6c", 0, 0, 0.1675], ["P", "6c", 0, 0, 0.4446], ["Se", "18f", -0.0009, 0.3351, 0.2512]], "relaxed_in": "r²SCAN+rVV10", "starting_structure": "a calculated one from the Materials Project"}, "ground_state": {"method": "r²SCAN+rVV10", "program": "dft", "energy_above_hull_meV_per_atom": 0, "magnetic_order": "antiferromagnetic"}, "notes_on_the_results": {"notes": ["The optical frequencies at Γ are without the shift of the longitudinal modes, which takes none above the highest.", "The zone's boundary is listed only where a wave doubles the cell. The softest mode there has 72% of its kinetic energy on Se and 18% on Mn, and moves the atoms mostly perpendicular to c.", "The displacements are rough, since they rest on long waves that slide layers, chains or molecules past one another.", "The forces are those of its calculated antiferromagnetic order at 0 K."]}, "run_times": {"this_property": ["r²SCAN+rVV10 single point, 48 runs (spin-polarised): from 15 s (10 atoms, 128 k-points) to 75 s (20 atoms, 64 k-points) on 16 vCPUs (AMD EPYC), summing to 39 min.", "PBEsol+U single point (10 atoms, 50 k-points, spin-polarised): 11 s on 4 vCPUs (AMD EPYC).", "PBEsol+U relaxation (10 atoms, 50 k-points, spin-polarised, 8 steps): 32 s on 4 vCPUs (AMD EPYC).", "PBEsol+U relaxation (10 atoms, 196 k-points, spin-polarised, 2 steps): 12 s on 16 vCPUs (AMD EPYC).", "PBEsol+U single point with band energies, 3 runs (10 atoms, 196 k-points, spin-polarised): from 16 s (bands at 46 k-points) to 24 s (bands at 65 k-points) on 16 vCPUs (AMD EPYC), summing to 56 s.", "PBEsol+U DFPT permittivity and Born charges with their ground state (10 atoms, 81 k-points, 200-point k-mesh for the field's response in a reduced basis, spin-polarised): 3.3 min on 16 vCPUs (AMD EPYC).", "phonopy, phonon spectrum and thermal properties from given force constants (10 atoms): 3 s on 4 vCPUs (AMD EPYC).", "phonopy, phonon density of states from given force constants (10 atoms): 2 s on 4 vCPUs (AMD EPYC).", "phonopy, phonon dispersion from given force constants (10 atoms): 2 s on 4 vCPUs (AMD EPYC).", "Together these used 12 vCPU-hours."]}}